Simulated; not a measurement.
{"material": "Sn on O-terminated diamond(001)", "family": "contacts to diamond", "design": {"semiconductor": "diamond", "face": "(001)", "contact": "Sn", "termination": "O"}, "name": "Sn on O-terminated diamond(001)", "semiconductor": "diamond", "semiconductor_face": "(001)", "contact": "Sn", "contact_structure": "white tin", "contact_space_group": "I4_1/amd", "spin": "none, so any magnetic order is left out", "terminating_element": "O", "segregated_element": null, "method": "Periodic cells of alternating semiconductor and contact, each with two interfaces and its own orientation of the contact, which takes the strain. The learned potential PET-MAD chose each cell's endings and arrangement. Our DFT code then relaxed all but the semiconductor's middle in r²SCAN (PAW, 480 eV). A barrier joins r²SCAN's Fermi level to the bulk's HSE06 band edges through the electrostatic potential in that middle, with spin–orbit coupling in the valence edge. It and the interface energy are means of the cell's two interfaces. The interface energy is against the bulk semiconductor and the strained contact, whose strain energy is the learned potential's, at the chemical potentials given, which are in the middle of any range that is left free, and against the pure element for any added atoms. That with no reservoir has each cell at the potentials that favour it least, of those that the two crystals allow. A relaxation has settled once its forces are under 0.12 eV/Å and the next step promises under 0.03 eV, or once they are under 0.35 eV/Å and two steps have gained under 0.03 eV.", "check_against_measurements": {"summary": "This method failed its comparison with measurements on such contacts. Against published hole barriers of 38 contacts on bare or terminated diamond, it was 0.62 eV off (root mean square), and 0.31 eV too high on average. The difference between two contacts or terminations was 0.66 eV off, which ties with the 0.67 eV of predicting none. Compounds and interface energies are unchecked. That comparison came before terminated faces were made to keep their order, and a rerun of most of those cases was no better. The calculated gap is 5.30 eV, against a measured 5.47 (as quoted by Baumann and Nemanich, Journal of Applied Physics 83, 2072, 1998). So these values are this method's, and aren't known to be a real contact's.", "properties": {}}, "notes": ["with one cell, the barrier is that of the arrangement found, and another search could give a different one", "the interface energy includes the added atoms' binding, against their own gas or crystal, so it can be negative", "every interface is clean and at 0 K; the search lets the outer 3 to 4 Å of each crystal mix, which for a reactive metal can take up most or all of the contact, as that may be only 11 Å thick", "the search is short and can miss the lowest arrangement, and the barriers have no image lowering or band bending", "the k-mesh is shifted to leave out the zone's centre, so states at a band's very edge aren't sampled; a negative barrier means that the Fermi level lies in the band, and its size is rough", "VASP supplied the band edges' small steps from the k-mesh to the true extrema, and the spin–orbit shift", "each face has one terminating atom for each of its outer atoms, and the search favoured arrangements that keep that layer on it under the contact"], "electron_barrier_eV": 3.93, "hole_barrier_eV": 1.37, "hse06_band_gap_eV": 5.3, "interface_energy_J_per_m2": -1.98, "interface_energy_with_no_reservoir_J_per_m2": -1.98, "values_are": "means over the cells", "cells_without_a_result": 0, "barrier_standard_error_eV": 0.52, "barrier_standard_error_is": "from the 0.52 eV by which such a contact's cells usually scatter", "chemical_potentials_against_the_elements_eV": {"C": 0.0, "Sn": 0.0}, "cells": [{"contact_face": "(101)", "contact_strains_percent": [2.2, -5.5], "area_angstrom2": 57.1, "formula": "C171O18Sn30", "electron_barrier_eV": 3.93, "hole_barrier_eV": 1.37, "interface_energy_J_per_m2": -1.98, "k_mesh": [6, 4, 1], "largest_force_eV_per_angstrom": 0.301, "relaxation_settled": true, "thickest_mixed_layer_angstrom": 0.0, "contact_atoms": 30, "contact_atoms_over_3.6_angstrom_from_the_semiconductors": 24, "structure_from_the_learned_potential": {"lattice_angstrom": [[2.518, 5.035, 0.0], [-10.071, 2.518, 0.0], [-2.35, 1.781, 35.858]], "species": ["Sn", "Sn", "Sn", "Sn", "Sn", "Sn", "Sn", "Sn", "Sn", "O", "O", "O", "O", "O", "O", "O", "O", "O", "C", "C", "C", "C", "C", "C", "C", "C", "C", "C", "C", "C", "C", "C", "C", "C", "C", "C", "C", "C", "C", "C", "C", "C", "C", "C", "C", "C", "C", "C", "C", "C", "C", "C", "C", "C", "C", "C", "C", "C", "C", "C", "C", "C", "C", "C", "C", "C", "C", "C", "C", "C", "C", "C", "C", "C", "C", "C", "C", "C", "C", "C", "C", "C", "C", "C", "C", "C", "C", "C", "C", "C", "C", "C", "C", "C", "C", "C", "C", "C", "C", "C", "C", "C", "C", "C", "C", "C", "C", "C", "C", "C", "C", "C", "C", "C", "C", "C", "C", "C", "C", "C", "C", "C", "C", "C", "C", "C", "C", "C", "C", "C", "C", "C", "C", "C", "C", "C", "C", "C", "C", "C", "C", "C", "C", "C", "C", "C", "C", "C", "C", "C", "C", "C", "C", "C", "C", "C", "C", "C", "C", "C", "C", "C", "C", "C", "C", "C", "C", "C", "C", "C", "C", "C", "C", "C", "C", "C", "C", "C", "C", "C", "C", "C", "C", "C", "C", "C", "C", "C", "C", "O", "O", "O", "O", "O", "O", "O", "O", "O", "Sn", "Sn", "Sn", "Sn", "Sn", "Sn", "Sn", "Sn", "Sn", "Sn", "Sn", "Sn", "Sn", "Sn", "Sn", "Sn", "Sn", "Sn", "Sn", "Sn", "Sn"], "cartesian_positions_angstrom": [[-6.118, 6.428, -12.83], [-4.57, 2.182, -12.892], [-0.279, 3.05, -12.568], [-2.828, 4.433, -12.169], [-6.932, 3.676, -11.923], [1.547, 5.273, -11.87], [-4.436, 6.041, -9.657], [-3.624, 1.345, -9.575], [-0.068, 2.792, -9.186], [-2.092, 2.405, -8.555], [-2.848, 5.193, -8.554], [-0.598, 4.831, -8.229], [-7.871, 5.022, -8.244], [-5.377, 5.048, -8.213], [-4.329, 2.636, -8.139], [-6.601, 2.543, -7.94], [1.502, 5.006, -7.862], [-8.849, 2.542, -7.832], [-3.03, 5.063, -7.18], [0.202, 4.988, -7.168], [-1.965, 2.5, -7.144], [-5.122, 2.545, -7.146], [-7.638, 2.524, -7.055], [-7.628, 5.029, -7.061], [-4.723, 5.048, -7.028], [-10.006, 2.512, -7.024], [-0.354, 2.505, -7.005], [-2.504, 3.782, -6.352], [-2.432, 1.242, -6.307], [-2.603, 6.304, -6.292], [0.006, 3.763, -6.223], [-5.038, 3.78, -6.224], [-7.566, 3.782, -6.202], [-7.522, 6.278, -6.194], [-0.01, 1.269, -6.18], [-5.026, 6.298, -6.173], [-3.772, 1.258, -5.436], [-1.272, 3.847, -5.362], [-3.756, 3.718, -5.373], [-6.288, 3.794, -5.331], [1.256, 3.753, -5.326], [-8.823, 3.798, -5.314], [-3.777, 6.33, -5.307], [-1.258, 1.227, -5.302], [-6.28, 6.272, -5.311], [-3.77, 2.504, -4.481], [-1.264, 5.058, -4.476], [-1.269, 2.53, -4.453], [-3.766, 5.028, -4.458], [-8.813, 2.517, -4.441], [1.253, 5.024, -4.432], [-6.292, 5.031, -4.435], [-6.288, 2.532, -4.43], [1.257, 2.516, -4.431], [-7.553, 2.518, -3.561], [-7.553, 5.036, -3.561], [-5.036, 2.518, -3.561], [-5.036, 5.036, -3.561], [-2.518, 2.518, -3.561], [-2.518, 5.036, -3.561], [0.0, 0.0, -3.561], [0.0, 2.518, -3.561], [0.0, 5.036, -3.561], [-7.553, 3.777, -2.67], [-7.553, 6.294, -2.67], [-5.036, 3.777, -2.67], [-5.036, 6.294, -2.67], [-2.518, 3.777, -2.67], [-5.036, 1.259, -2.67], [0.0, 1.259, -2.67], [0.0, 3.777, -2.67], [-2.518, 1.259, -2.67], [-3.777, 6.294, -1.78], [-6.294, 3.777, -1.78], [-3.777, 1.259, -1.78], [-3.777, 3.777, -1.78], [-1.259, 1.259, -1.78], [-1.259, 3.777, -1.78], [-6.294, 6.294, -1.78], [-8.812, 3.777, -1.78], [1.259, 3.777, -1.78], [-6.294, 2.518, -0.89], [-6.294, 5.036, -0.89], [-3.777, 2.518, -0.89], [-3.777, 5.036, -0.89], [-1.259, 2.518, -0.89], [-1.259, 5.036, -0.89], [-8.812, 2.518, -0.89], [1.259, 2.518, -0.89], [1.259, 5.036, -0.89], [-2.518, 5.036, 0.0], [-5.036, 2.518, 0.0], [0.0, 5.036, 0.0], [-2.518, 2.518, 0.0], [0.0, 0.0, 0.0], [0.0, 2.518, 0.0], [-5.036, 5.036, 0.0], [-7.553, 2.518, 0.0], [-7.553, 5.036, 0.0], [-2.518, 6.294, 0.89], [-5.036, 3.777, 0.89], [-2.518, 1.259, 0.89], [-2.518, 3.777, 0.89], [0.0, 1.259, 0.89], [0.0, 3.777, 0.89], [-5.036, 6.294, 0.89], [-7.553, 3.777, 0.89], [-7.553, 6.294, 0.89], [-1.259, 3.777, 1.78], [-3.777, 1.259, 1.78], [1.259, 3.777, 1.78], [-1.259, 1.259, 1.78], [-6.294, 6.294, 1.78], [-8.812, 3.777, 1.78], [-3.777, 3.777, 1.78], [-3.777, 6.294, 1.78], [-6.294, 3.777, 1.78], [-1.259, 5.036, 2.67], [-3.777, 2.518, 2.67], [1.259, 5.036, 2.67], [-1.259, 2.518, 2.67], [-8.812, 2.518, 2.67], [1.259, 2.518, 2.67], [-3.777, 5.036, 2.67], [-6.294, 2.518, 2.67], [-6.294, 5.036, 2.67], [0.0, 2.518, 3.561], [0.0, 5.036, 3.561], [-7.553, 5.036, 3.561], [0.0, 0.0, 3.561], [-5.036, 5.036, 3.561], [-7.553, 2.518, 3.561], [-2.518, 2.518, 3.561], [-2.518, 5.036, 3.561], [-5.036, 2.518, 3.561], [-7.555, 3.783, 4.441], [-0.004, 1.262, 4.444], [-5.038, 6.288, 4.444], [-5.031, 3.778, 4.449], [-7.554, 6.288, 4.451], [-2.525, 1.251, 4.448], [-0.005, 3.78, 4.453], [-2.52, 6.292, 4.454], [-2.52, 3.784, 4.456], [-8.813, 3.785, 5.325], [-6.29, 6.289, 5.332], [-6.288, 3.786, 5.33], [-1.27, 1.254, 5.334], [1.251, 3.772, 5.344], [-3.781, 6.291, 5.341], [-1.268, 3.78, 5.348], [-3.78, 1.253, 5.347], [-3.772, 3.781, 5.356], [-8.826, 2.522, 6.186], [-6.297, 2.521, 6.194], [-1.258, 2.509, 6.213], [-3.769, 2.511, 6.221], [-8.809, 5.029, 6.231], [1.242, 5.033, 6.234], [-6.28, 5.04, 6.241], [-1.278, 5.04, 6.265], [-3.78, 5.044, 6.278], [-7.586, 2.533, 7.05], [-5.035, 2.524, 7.068], [2.517, 5.032, 7.087], [-0.021, 2.496, 7.103], [-2.48, 2.498, 7.11], [-7.515, 5.036, 7.118], [-0.036, 5.037, 7.146], [-5.035, 5.044, 7.187], [-2.535, 5.053, 7.202], [-7.555, 3.761, 7.967], [-0.011, 1.232, 7.981], [-7.538, 6.304, 7.995], [-0.003, 3.735, 7.996], [-5.064, 6.38, 8.011], [-5.034, 3.712, 8.03], [-2.512, 3.718, 8.044], [-2.525, 1.26, 8.055], [-5.06, 1.351, 8.065], [-8.803, 3.831, 8.819], [1.263, 3.719, 8.834], [-6.353, 1.708, 8.838], [-6.316, 3.369, 8.834], [-3.771, 3.391, 8.874], [-1.237, 3.811, 8.875], [-6.305, 6.458, 8.896], [-3.787, 1.714, 8.919], [-1.256, 1.074, 8.926], [-8.748, 5.04, 9.633], [-8.806, 2.714, 9.64], [1.245, 4.831, 9.666], [-1.15, 1.989, 9.865], [-1.2, 4.265, 10.01], [-3.976, 6.281, 10.133], [-3.764, 3.822, 10.17], [-6.352, 3.753, 10.168], [-3.794, 1.441, 10.276], [-6.008, 5.694, 10.947], [-2.278, 2.843, 11.356], [-5.343, 2.319, 11.476], [-2.65, 4.871, 14.178], [-0.866, 0.624, 14.12], [-6.734, 3.953, 14.292], [-5.986, 6.74, 14.924], [-0.168, 3.439, 14.899], [-4.286, 2.575, 15.136], [-8.039, 4.63, 16.983], [-2.081, 1.251, 16.868], [-3.781, 5.45, 17.027], [-4.542, 2.657, 18.177], [-6.285, 6.88, 18.016], [-0.423, 3.55, 17.988], [-6.804, 3.867, 19.807], [-0.896, 0.501, 19.846], [-2.492, 4.664, 19.961], [-3.243, 1.882, 20.99], [-4.948, 6.064, 20.749], [0.886, 2.735, 20.911]]}, "structure_relaxed_in_r2scan": {"lattice_angstrom": [[2.518, 5.035, 0.0], [-10.071, 2.518, 0.0], [-0.448, 0.814, 35.901]], "species": ["Sn", "Sn", "Sn", "Sn", "Sn", "Sn", "Sn", "Sn", "Sn", "O", "O", "O", "O", "O", "O", "O", "O", "O", "C", "C", "C", "C", "C", "C", "C", "C", "C", "C", "C", "C", "C", "C", "C", "C", "C", "C", "C", "C", "C", "C", "C", "C", "C", "C", "C", "C", "C", "C", "C", "C", "C", "C", "C", "C", "C", "C", "C", "C", "C", "C", "C", "C", "C", "C", "C", "C", "C", "C", "C", "C", "C", "C", "C", "C", "C", "C", "C", "C", "C", "C", "C", "C", "C", "C", "C", "C", "C", "C", "C", "C", "C", "C", "C", "C", "C", "C", "C", "C", "C", "C", "C", "C", "C", "C", "C", "C", "C", "C", "C", "C", "C", "C", "C", "C", "C", "C", "C", "C", "C", "C", "C", "C", "C", "C", "C", "C", "C", "C", "C", "C", "C", "C", "C", "C", "C", "C", "C", "C", "C", "C", "C", "C", "C", "C", "C", "C", "C", "C", "C", "C", "C", "C", "C", "C", "C", "C", "C", "C", "C", "C", "C", "C", "C", "C", "C", "C", "C", "C", "C", "C", "C", "C", "C", "C", "C", "C", "C", "C", "C", "C", "C", "C", "C", "C", "C", "C", "C", "C", "C", "O", "O", "O", "O", "O", "O", "O", "O", "O", "Sn", "Sn", "Sn", "Sn", "Sn", "Sn", "Sn", "Sn", "Sn", "Sn", "Sn", "Sn", "Sn", "Sn", "Sn", "Sn", "Sn", "Sn", "Sn", "Sn", "Sn"], "cartesian_positions_angstrom": [[-6.718, 6.327, -13.226], [-5.19, 2.168, -13.326], [-0.798, 2.972, -13.414], [-3.186, 4.219, -12.278], [-7.434, 3.45, -11.908], [0.962, 5.11, -12.129], [-4.393, 5.964, -9.721], [-3.637, 1.362, -9.556], [-0.047, 2.77, -9.178], [-2.085, 2.424, -8.568], [-2.845, 5.187, -8.55], [-0.579, 4.824, -8.255], [-7.823, 5.022, -8.248], [-5.36, 5.063, -8.238], [-4.337, 2.644, -8.135], [-6.555, 2.553, -7.912], [1.518, 5.012, -7.875], [-8.823, 2.533, -7.831], [-3.04, 5.065, -7.18], [0.217, 4.989, -7.186], [-1.961, 2.504, -7.155], [-5.177, 2.548, -7.159], [-7.628, 2.525, -7.039], [-7.619, 5.033, -7.06], [-4.724, 5.047, -7.042], [-9.993, 2.512, -7.023], [-0.339, 2.504, -7.015], [-2.51, 3.783, -6.363], [-2.432, 1.246, -6.327], [-2.613, 6.303, -6.302], [0.02, 3.768, -6.238], [-5.047, 3.778, -6.235], [-7.573, 3.786, -6.198], [-7.522, 6.281, -6.196], [-0.008, 1.265, -6.182], [-5.027, 6.297, -6.176], [-3.779, 1.258, -5.45], [-1.263, 3.851, -5.378], [-3.763, 3.717, -5.378], [-6.291, 3.794, -5.328], [1.259, 3.756, -5.324], [-8.825, 3.795, -5.308], [-3.78, 6.327, -5.307], [-1.258, 1.221, -5.311], [-6.282, 6.271, -5.31], [-3.771, 2.5, -4.487], [-1.262, 5.058, -4.482], [-1.27, 2.529, -4.466], [-3.769, 5.028, -4.462], [-8.812, 2.516, -4.437], [1.254, 5.022, -4.433], [-6.293, 5.034, -4.433], [-6.291, 2.529, -4.433], [1.26, 2.518, -4.433], [-7.553, 2.518, -3.561], [-7.553, 5.036, -3.561], [-5.036, 2.518, -3.561], [-5.036, 5.036, -3.561], [-2.518, 2.518, -3.561], [-2.518, 5.036, -3.561], [0.0, 0.0, -3.561], [0.0, 2.518, -3.561], [0.0, 5.036, -3.561], [-7.553, 3.777, -2.67], [-7.553, 6.294, -2.67], [-5.036, 3.777, -2.67], [-5.036, 6.294, -2.67], [-2.518, 3.777, -2.67], [-5.036, 1.259, -2.67], [0.0, 1.259, -2.67], [0.0, 3.777, -2.67], [-2.518, 1.259, -2.67], [-3.777, 6.294, -1.78], [-6.294, 3.777, -1.78], [-3.777, 1.259, -1.78], [-3.777, 3.777, -1.78], [-1.259, 1.259, -1.78], [-1.259, 3.777, -1.78], [-6.294, 6.294, -1.78], [-8.812, 3.777, -1.78], [1.259, 3.777, -1.78], [-6.294, 2.518, -0.89], [-6.294, 5.036, -0.89], [-3.777, 2.518, -0.89], [-3.777, 5.036, -0.89], [-1.259, 2.518, -0.89], [-1.259, 5.036, -0.89], [-8.812, 2.518, -0.89], [1.259, 2.518, -0.89], [1.259, 5.036, -0.89], [-2.518, 5.036, 0.0], [-5.036, 2.518, 0.0], [0.0, 5.036, 0.0], [-2.518, 2.518, 0.0], [0.0, 0.0, 0.0], [0.0, 2.518, 0.0], [-5.036, 5.036, 0.0], [-7.553, 2.518, 0.0], [-7.553, 5.036, 0.0], [-2.518, 6.294, 0.89], [-5.036, 3.777, 0.89], [-2.518, 1.259, 0.89], [-2.518, 3.777, 0.89], [0.0, 1.259, 0.89], [0.0, 3.777, 0.89], [-5.036, 6.294, 0.89], [-7.553, 3.777, 0.89], [-7.553, 6.294, 0.89], [-1.259, 3.777, 1.78], [-3.777, 1.259, 1.78], [1.259, 3.777, 1.78], [-1.259, 1.259, 1.78], [-6.294, 6.294, 1.78], [-8.812, 3.777, 1.78], [-3.777, 3.777, 1.78], [-3.777, 6.294, 1.78], [-6.294, 3.777, 1.78], [-1.259, 5.036, 2.67], [-3.777, 2.518, 2.67], [1.259, 5.036, 2.67], [-1.259, 2.518, 2.67], [-8.812, 2.518, 2.67], [1.259, 2.518, 2.67], [-3.777, 5.036, 2.67], [-6.294, 2.518, 2.67], [-6.294, 5.036, 2.67], [0.0, 2.518, 3.561], [0.0, 5.036, 3.561], [-7.553, 5.036, 3.561], [0.0, 0.0, 3.561], [-5.036, 5.036, 3.561], [-7.553, 2.518, 3.561], [-2.518, 2.518, 3.561], [-2.518, 5.036, 3.561], [-5.036, 2.518, 3.561], [-7.551, 3.782, 4.446], [-0.002, 1.261, 4.445], [-5.033, 6.289, 4.448], [-5.028, 3.781, 4.453], [-7.554, 6.29, 4.452], [-2.521, 1.254, 4.449], [-0.003, 3.779, 4.456], [-2.518, 6.289, 4.454], [-2.517, 3.783, 4.456], [-8.814, 3.782, 5.328], [-6.289, 6.288, 5.332], [-6.285, 3.783, 5.332], [-1.265, 1.255, 5.333], [1.254, 3.775, 5.348], [-3.778, 6.288, 5.346], [-1.266, 3.782, 5.35], [-3.778, 1.255, 5.348], [-3.767, 3.783, 5.358], [-8.823, 2.519, 6.19], [-6.297, 2.521, 6.197], [-1.255, 2.511, 6.215], [-3.762, 2.513, 6.226], [-8.805, 5.031, 6.238], [1.246, 5.04, 6.233], [-6.277, 5.035, 6.242], [-1.274, 5.04, 6.265], [-3.778, 5.04, 6.284], [-7.585, 2.533, 7.051], [-5.034, 2.523, 7.068], [2.518, 5.032, 7.091], [-0.022, 2.496, 7.11], [-2.472, 2.501, 7.117], [-7.51, 5.035, 7.124], [-0.026, 5.039, 7.144], [-5.035, 5.042, 7.193], [-2.53, 5.055, 7.205], [-7.541, 3.758, 7.973], [-0.002, 1.233, 7.994], [-7.528, 6.305, 7.995], [-0.003, 3.742, 8.0], [-5.063, 6.379, 8.013], [-5.038, 3.713, 8.037], [-2.512, 3.726, 8.056], [-2.52, 1.263, 8.068], [-5.05, 1.348, 8.063], [-8.793, 3.833, 8.825], [1.272, 3.715, 8.828], [-6.345, 1.704, 8.837], [-6.315, 3.359, 8.84], [-3.776, 3.378, 8.878], [-1.237, 3.84, 8.874], [-6.3, 6.46, 8.902], [-3.784, 1.709, 8.915], [-1.244, 1.074, 8.952], [-8.73, 5.039, 9.624], [-8.799, 2.721, 9.655], [1.252, 4.819, 9.658], [-1.12, 1.94, 9.932], [-1.2, 4.245, 10.026], [-3.947, 6.273, 10.137], [-3.786, 3.805, 10.184], [-6.351, 3.736, 10.172], [-3.783, 1.422, 10.268], [-5.969, 5.687, 10.923], [-2.288, 2.806, 11.364], [-5.333, 2.343, 11.472], [-2.642, 4.846, 14.318], [-0.88, 0.607, 13.976], [-6.78, 3.877, 14.413], [-6.193, 6.741, 15.266], [-0.195, 3.427, 15.118], [-4.354, 2.628, 15.41], [-8.127, 4.61, 16.93], [-2.035, 1.197, 16.647], [-3.917, 5.565, 16.921], [-4.543, 2.615, 18.319], [-6.471, 6.881, 18.187], [-0.466, 3.508, 18.084], [-6.811, 3.656, 19.858], [-0.989, 0.306, 20.108], [-2.63, 4.61, 19.884], [-3.354, 1.747, 21.122], [-5.055, 5.868, 21.075], [0.983, 2.424, 21.203]]}}], "run_times": ["structure search with the learned potential PET-MAD (219 atoms): 1,864 s on 16 vCPUs (AMD EPYC).", "r²SCAN relaxation in our DFT code (219 atoms): 564 s on 16 vCPUs (AMD EPYC).", "r²SCAN single point in our DFT code (219 atoms): 1,256 s on 16 vCPUs (Intel Xeon)."]}